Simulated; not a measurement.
{"formula": "LaCuSe2", "space_group": "P2_1/c", "property": "point defect", "of": {"defect": "Br on Se's site", "site": ["Se", "4e", 0.4088, 0.1144, 0.7229]}, "method": {"name": "HSE06 supercell at one k-point, with the atoms held where r²SCAN left them after a search in PBEsol, and corrected for its size", "program": "VASP 6.6.1, with our DFT code for the band gap and the permittivities, and pydefect 0.10.1 for the correction"}, "notes": ["Only the nearest neighbours are listed, so longer bonds may be left out.", "A shallow level's depth isn't the hybrid's own, since the model takes its mass and permittivity from the study in r²SCAN.", "The remaining notes are on the crystal's structure and ground state.", "r²SCAN puts Cu's and Ag's filled d levels too high, so such a compound's gap is typically 0.6 to 1.1 eV too narrow, and can close."], "caution": "Some of these results are doubtful; see the notes after them.", "values": {"host_band_gap_eV": 1.72, "stable_charges": [1, 0], "further_charges_may_be_stable": true, "transition_levels": [{"charges": "+1/0", "above_valence_band_eV": 1.71, "below_conduction_band_eV": 0.02, "kind": "shallow donor"}]}, "structure": {"cell": {"a": 6.853, "b": 7.596, "c": 7.24, "beta": 97.26}, "sites": [["La", "4e", 0.191, 0.0503, 0.2999], ["Cu", "4e", 0.4314, 0.6571, 0.452], ["Se", "4e", 0.0901, 0.7249, 0.4985], ["Se", "4e", 0.4088, 0.1144, 0.7229]], "relaxed_in": "r²SCAN", "starting_structure": "a measured one from the Crystallography Open Database"}, "ground_state": {"method": "r²SCAN", "program": "our DFT code", "energy_above_hull_meV_per_atom": 0, "magnetic_order": "none"}, "notes_on_the_results": {"notes": ["Charges from +1 to −1 were calculated, in a supercell of 48 atoms whose images lie 10.2 Å apart. There, at one mean-value k-point, away from Γ, VASP relaxed 13 defect structures with PBEsol, and then, with r²SCAN, the best at each charge that the defect held. A relaxation stops, often at its first step in the second functional, once it is predicted to gain under 4 meV more in the first or 8 meV in the second, and that gain is counted. One that runs out of steps may have up to 50 meV left. The size correction (after Kumagai and Oba) uses a static permittivity of 17 to 21 by axis. Of two sites it is on the one that is lowest at a charge of +1, by 0.04 eV in PBEsol. Its other charges were started only there, and on another site its levels may differ.", "VASP then ran HSE06 on four of the defect's structures and on the perfect cell, with the atoms held. Those are the states that were stable in r²SCAN or might become so, and the hybrid hasn't tested any other charge. The valence-band top is the perfect cell's highest level, moved by r²SCAN's step from its k-point to the true top, and the gap of 1.7 eV is HSE06's by our DFT code.", "As the Fermi level rises through the gap, the defect's charge goes from +1 to 0. (+1/0) is shallow: no deeper state of its electron was found, and a hydrogen-like model with a calculated band mass of 0.43 free-electron masses binds it by roughly 0.016 eV. No negative state was found to be stable in the gap (though the crossing (+1/−1) lies only 0.17 eV inside the conduction band).", "Counting from the valence-band top, the study from r²SCAN's energies, in the same gap, has (+1/0) shallow, about 0.016 eV from the conduction-band bottom by a hydrogen-like model.", "At a charge of +1, it has 1 Cu at 2.58 Å and 3 La at 3.09 to 3.27 Å, where Se had 3 Cu at 2.48 to 2.64 Å and 3 La at 3.04 to 3.27 Å (of which 2 Cu are now 3.38 to 4.06 Å away), and one Cu atom has moved 1.5 Å away from the defect's site.", "Much of the conduction-band bottom lies on La, whose 4f levels r²SCAN misplaces, so the defect's levels are less sure than usual. At a charge of −1 the extra electrons spread widely from each of the search's usual starting structures that settled in PBEsol, whose conduction band lies too low. So four distorted starting structures were relaxed again at a k-point where that band lies 0.21 eV higher. None gave a settled structure with those electrons localised in the gap. A DX centre isn't ruled out.", "These further numbers aren't settled. Another state at a charge of 0 isn't counted, since some of the charge is in a band. If it is counted, then by HSE06's own states, at +1, 0 and −1, (+1/0) lies 0.21 eV inside the conduction band. The energy of so spread an electron depends on the cell. At its one k-point, the perfect crystal's lowest empty level lies 0.38 eV above the conduction-band bottom, and the electron gains up to 0.12 eV by exchange with itself."], "on_the_method": {"known_error": "Twenty donors' levels were 0.13 eV from measured ones on average, but the eight deeper than 0.1 eV were 0.3 off and the worst 1.2."}}, "run_times": {"this_property": ["Our DFT code, r²SCAN single point (16 atoms, 36 k-points): 19 s on 4 vCPUs (AMD EPYC).", "Our DFT code, HSE06 single point with band energies (16 atoms, 40 k-points, bands at 1 k-point): 4.7 min on 16 vCPUs (AMD EPYC).", "Our DFT code, r²SCAN single point with band energies (16 atoms, 60 k-points, bands at 4 k-points): 26 s on 4 vCPUs (AMD EPYC).", "Our DFT code, r²SCAN DFPT Γ-point phonons, permittivity and Born charges with their ground state (16 atoms, 60 k-points, further k-points of its own for the field's response): 4.2 min on 16 vCPUs (AMD EPYC).", "pydefect, finite-size charge corrections, 14 runs: 2 to 3 s each on 4 vCPUs, summing to 30 s.", "Its runs, timed or not, include those on the perfect crystal, and the semilocal search for the defect's structures."]}}